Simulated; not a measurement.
{"formula": "La2Ir3AgAs4", "space_group": "P-4m2", "property": "Bader charges", "method": {"name": "r²SCAN, with Bader's analysis of the density", "program": "our DFT code", "known_error": "In our tests on over 100 crystals, our DFT code's and VASP's mean charges of an element differed by 0.01 e in the median, and by about 0.3 e at most, in perchlorates, where our DFT code's match a calculation with all the electrons."}, "notes": ["Sites are numbered by element in the order of the structure's list, and are given only where an element's atoms differ by 0.05 e or more.", "A Bader charge is not an oxidation state: in a salt it's usually smaller, and in an alloy it also counts how the atoms share the space.", "Our own script averages the atoms' charges, and gives any maximum of the density on a bond between two like atoms of a non-metal or metalloid to those atoms.", "Electrons between the atoms, as in an electride, count as an atom's unless the density has a maximum there.", "The values leave out spin–orbit coupling."], "caution": "The crystal's structure or ground state is in some doubt; see the notes after the results.", "structure": {"cell": {"a": 4.419, "c": 9.92}, "sites": [["La", "2g", 0, 0.5, 0.256], ["Ir", "1a", 0, 0, 0], ["Ir", "2g", 0, 0.5, 0.6106], ["Ag", "1b", 0.5, 0.5, 0], ["As", "1c", 0.5, 0.5, 0.5], ["As", "1d", 0, 0, 0.5], ["As", "2g", 0, 0.5, 0.8588]], "relaxed_in": "r²SCAN", "starting_structure": "a calculated one from the Alexandria database"}, "values": {"mean_charges_e": {"La": 1.63, "Ir": -0.78, "Ag": -0.02, "As": -0.22}, "charges_of_unlike_sites_e": {"As1": -0.08, "As2": -0.07, "As3": -0.37}, "mean_basin_volumes_Å3": {"La": 20.9, "Ir": 21.3, "Ag": 17.5, "As": 17.6}}, "ground_state": {"method": "r²SCAN", "program": "our DFT code", "energy_above_hull_meV_per_atom": 78, "magnetic_order": "antiferromagnetic", "kind_of_order_is_decided_in_this_method": false}, "notes_on_the_results": {"notes": ["The remaining notes are on the crystal's structure and ground state.", "The magnetic order is undecided, since the lowest states are too close to rank with confidence. Only some starts reach its moments, and DFT often gives such a metal moments that the real one lacks, so this one's may not be real."]}, "run_times": {"this_property": ["Our DFT code, r²SCAN single point with Bader charges (20 atoms, 256 k-points, spin-polarised): 92 s on 16 vCPUs (AMD EPYC)."]}}